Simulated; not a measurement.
{"formula": "GaAlS3", "space_group": "Cc", "property": "electronic permittivity and Born charges", "method": {"name": "HSE06 perturbation theory, with the ions held, on the structure from r²SCAN", "program": "dft", "known_error": "In our tests of HSE06 on 19 crystals without moments, the electronic permittivity was typically 2% from the measured one, and at worst 35% too low."}, "notes": ["The indices and the reflectance, at normal incidence, hold well below the gap and above the vibrations, and the polarisability is by Clausius and Mossotti's relation. A single permittivity is a mean over directions, and the single index and the reflectance follow from the mean electronic permittivity. The principal indices are listed lowest first, and the birefringence is their spread.", "Tensors have x along a and y in the plane of a and b, and a Born tensor is that of the atom at its site's listed position, with a row for each direction of the field. An element's sites are numbered in the structure's order.", "The structure's stability wasn't tested in HSE06.", "The remaining notes are on the crystal's structure and ground state.", "The gap in r²SCAN is typically 20 to 30% too narrow, by our tests."], "caution": "The crystal's structure or ground state is in some doubt; see the notes after the results.", "structure": {"cell": {"a": 11.277, "b": 6.476, "c": 7.04, "beta": 121.31}, "sites": [["Ga", "4a", 0, 0.0996, 0], ["Al", "4a", 0.1583, 0.4325, 0.4885], ["S", "4a", 0.127, 0.09, 0.3844], ["S", "4a", 0.2933, 0.4208, 0.8701], ["S", "4a", 0.4588, 0.0887, 0.3562]], "relaxed_in": "r²SCAN", "starting_structure": "a calculated one, made by putting other elements into a structure from the Materials Project or the Crystallography Open Database and relaxing it with the learned potential PET-OMat"}, "values": {"electronic_permittivity": 4.81, "refractive_index": 2.19, "principal_refractive_indices": [2.163, 2.189, 2.223], "birefringence": 0.06, "reflectance_below_the_gap": 0.139, "electronic_polarisability_Å3_per_formula_unit": 14.7, "electronic_permittivity_tensor": [[4.73, 0, -0.1], [0, 4.79, 0], [-0.1, 0, 4.89]], "born_charges_e": [{"site": "Ga", "mean": 2.64, "tensor": [[2.59, 0.38, -0.35], [-0.39, 2.62, 0.09], [-0.11, 0.44, 2.72]]}, {"site": "Al", "mean": 2.62, "tensor": [[2.56, 0.4, 0.08], [-0.62, 2.61, 0.29], [-0.27, 0.32, 2.69]]}, {"site": "S1", "mean": -1.83, "tensor": [[-1.33, -0.63, 0.48], [-0.48, -2.09, -0.07], [0.42, -0.17, -2.07]]}, {"site": "S2", "mean": -1.8, "tensor": [[-2.25, -0.04, -0.11], [-0.05, -1.03, -0.39], [0.01, -0.38, -2.12]]}, {"site": "S3", "mean": -1.63, "tensor": [[-1.57, 0.59, -0.09], [0.63, -2.11, -0.04], [-0.05, -0.02, -1.22]]}]}, "ground_state": {"method": "r²SCAN", "program": "dft", "energy_above_hull_meV_per_atom": 10, "magnetic_order": "none"}, "notes_on_the_results": {"notes": ["The remaining notes are on the crystal's structure and ground state.", "The crystal lies 10 meV per atom above another structure of this formula, one built by analogy with a form of GaCrSe₃, in space group Pnma."]}, "run_times": {"this_property": ["HSE06 single point (10 atoms, 3×3×3 k-mesh): 17 s on 16 vCPUs (AMD EPYC).", "HSE06 DFPT permittivity and Born charges with their ground state (10 atoms, 3×3×3 k-mesh, further k-points of its own for the field's response): 43 s on 16 vCPUs (AMD EPYC).", "Together these used 16 vCPU-minutes."]}}